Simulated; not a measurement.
{"formula": "Li6NiO4", "space_group": "Pmmn", "property": "magnetic ground state among collinear orders", "method": {"name": "r²SCAN+U (U = 2.4 eV on Ni)", "program": "dft", "known_error": "On oxides and halides with a U in our tests, it told rightly whether a magnet has a net moment or is an antiferromagnet in 158 of 184, missed measured ordered moments by 0.3 μB on average, and gave an order to 10 of 11 that really have none. Its competing phases and elements may have used any of our builds. Put on one zero, their energies agreed within 0.13 meV per atom in nine of ten, but about one magnetic run in fifty ended in another state."}, "notes": ["The moments are spins alone, and a site's is that within a sphere whose radius is about 0.4 of its atom's shortest bond.", "A label such as O1 counts that element's sites, in the structure's order.", "In our tests on oxides of divalent Mn or Ni, the gap in r²SCAN with a U was mostly too narrow, by up to 1.8 eV.", "With a U, an order of the d orbitals can distort a crystal far more than it really does."], "caution": "Some of these results are doubtful; see the notes after them.", "structure": {"origin_choice": 2, "cell": {"a": 6.407, "b": 6.603, "c": 4.593}, "sites": [["Li", "2a", 0.25, 0.25, 0.2003], ["Li", "2a", 0.25, 0.25, 0.7007], ["Li", "8g", 0.0313, 0.5311, 0.7529], ["Ni", "2b", 0.25, 0.75, 0.2702], ["O", "4e", 0.25, 0.0189, 0.4601], ["O", "4f", 0.01, 0.25, 0.9633]], "relaxed_in": "r²SCAN+U (U = 2.4 eV on Ni)", "starting_structure": "a calculated one from the Alexandria database"}, "values": {"magnetic_order": "antiferromagnetic", "kind_of_order_is_decided_in_this_method": true, "net_moment_μB_per_formula_unit": 0.0, "site_moments_μB": {"Ni": [1.63, -1.63], "O1": [0.04, -0.04], "O2": [0.06, -0.06]}, "list_of_orders": [{"order": "the ground state's order (spins opposed in all of the Ni–Ni pairs at 4.59 Å, half at 5.06 Å, all at 6.41 Å and all at 6.60 Å)", "energy_meV_per_magnetic_atom": -0.9}, {"order": "spins opposed in all of the Ni–Ni pairs at 4.59 Å, half at 5.06 Å, all at 6.41 Å and none at 6.60 Å", "energy_meV_per_magnetic_atom": -0.9}, {"order": "spins opposed in none of the Ni–Ni pairs at 4.59 Å, half at 5.06 Å, all at 6.41 Å and all at 6.60 Å", "energy_meV_per_magnetic_atom": -0.6}, {"order": "spins opposed in none of the Ni–Ni pairs at 4.59 Å, half at 5.06 Å, all at 6.41 Å and none at 6.60 Å", "energy_meV_per_magnetic_atom": -0.6}, {"order": "parallel spins", "energy_meV_per_magnetic_atom": 0}]}, "ground_state": {"method": "r²SCAN+U", "program": "dft", "energy_above_hull_meV_per_atom": 38}, "notes_on_the_results": {"notes": ["By their coarse meshes of k-points, the list's energies can be several meV off.", "The lowest orders that were compared lie within 1 meV per magnetic atom of each other, so in this method the crystal would order only below about 10 K, if at all, unless other pairs of spins couple more strongly.", "The crystal's relaxation began in space group P4_2/nmc with 22 atoms in the primitive cell, and didn't keep that symmetry.", "Spins are opposed in all of the Ni–Ni pairs at 4.59 Å and in half at 5.06 Å. The spins form (111) layers 1.5 to 1.8 Å apart, two up and two down.", "This is the lowest state found from 11 collinear starts. The list's distances and energies, per Ni, are from rougher runs with fewer k-points, on the structure relaxed from parallel spins. With the full k-points, and relaxed only where that promised a gain, this state lies 0.9 meV per Ni below parallel spins. Relaxing this order promised next to no gain, so its structure is the one to which the parallel start relaxed. The list leaves out further states, from −0.5 up.", "The electrons with a U may settle in several states, and this is the lowest that a search found in this cell. The orbitals with a U have less symmetry than the starting structure, and the atoms were free to follow. A run that starts from free atoms' orbitals, with high parallel spins, ends instead in a metal. That lies 76 meV per atom above the lowest state that a search of the orbitals finds, with both on a starting guess that a learned potential had relaxed and DFT hadn't."]}}